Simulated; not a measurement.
{"formula": "LiLaPd2Ge2", "space_group": "P-3m1", "property": "band gap", "method": {"name": "HSE06, without phonons or spin–orbit coupling", "program": "dft", "known_error": "In our tests HSE06 closed several narrow gaps, of up to 0.3 eV, and an optical one of 0.75 eV. A zero can also be false where the real crystal has a lower symmetry."}, "values": {"band_gap_eV": 0.0}, "structure": {"cell": {"a": 4.289, "c": 7.027}, "sites": [["Li", "1a", 0, 0, 0], ["La", "1b", 0, 0, 0.5], ["Pd", "2d", "1/3", "2/3", 0.1369], ["Ge", "2d", "1/3", "2/3", 0.7799]], "relaxed_in": "r²SCAN", "starting_structure": "a calculated one from the Alexandria database"}, "ground_state": {"method": "r²SCAN", "program": "dft", "energy_above_hull_meV_per_atom": 0, "band_gap_eV": 0.0, "magnetic_order": "none"}, "run_times": {"this_property": ["HSE06 single point with band energies (6 atoms, 196 k-points, bands at 11 k-points): 32 s on 16 vCPUs (Intel Xeon)."]}}